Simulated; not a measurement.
{"formula": "Li7SbO6", "space_group": "R3", "property": "piezoelectric response", "method": {"name": "r²SCAN, from the Berry phases and stresses of strained cells, the Born charges and the vibrations at Γ, at 0 K", "program": "dft", "known_error": "In our tests of r²SCAN on three crystals like wurtzite, d₃₃ was 2 to 20% from the measured one, and a soft crystal's coefficients, or those whose electrons' and atoms' parts largely cancel, can be much further off."}, "notes": ["The coefficients are the independent ones of one domain, in Voigt's notation, with x along a and y in the plane of a and b. e is for a held strain, and d for a free crystal. Both change sign in the inverted crystal.", "The values leave out spin–orbit coupling.", "The remaining notes are on the crystal's structure and ground state.", "A real form can lie above another if it is made at high pressure or temperature. DFT can also misrank two forms, as r²SCAN puts rutile above anatase, and hcp Co above bcc.", "The gap in r²SCAN is typically 20 to 30% too narrow, by our tests."], "caution": "Some of these results are doubtful; see the notes after them.", "structure": {"cell": {"a": 5.535, "c": 14.513}, "sites": [["Li", "3a", 0, 0, 0], ["Li", "9b", 0.0058, 0.3906, 0.4609], ["Li", "9b", 0.0161, 0.7322, 0.565], ["Sb", "3a", 0, 0, 0.3475], ["O", "9b", 0.0484, 0.6738, 0.0962], ["O", "9b", 0.0573, 0.3538, 0.9325]], "relaxed_in": "r²SCAN", "starting_structure": "a calculated one from the Materials Project"}, "values": {"largest_longitudinal_e_C_per_m2": 0.58, "largest_longitudinal_d_pC_per_N": 5.5, "largest_shear_d_pC_per_N": 10.2, "size_of_hydrostatic_d_pC_per_N": 2.4, "largest_longitudinal_g_mV_m_per_N": 67.0, "largest_thickness_coupling_k2_percent": 2.5, "largest_shear_thickness_coupling_k2_percent": 6.1, "largest_clamped_film_e31f_C_per_m2": 0.66, "largest_harvesting_figure_GPa": 5.6, "e_C_per_m2": {"e11": 0.35, "e14": -0.09, "e15": -0.23, "e22": -0.24, "e31": -0.26, "e33": -0.2}, "d_pC_per_N": {"d11": 3.8, "d14": -1.3, "d15": -4.6, "d22": -2.5, "d31": -1.0, "d33": -0.4}, "elastic_constants_GPa": {"C11": 169, "C12": 60.3, "C13": 61.9, "C33": 182, "C44": 77.0, "C14": 8.8, "C15": 11.5}}, "ground_state": {"method": "r²SCAN", "program": "dft", "energy_above_hull_meV_per_atom": 23, "magnetic_order": "none"}, "notes_on_the_results": {"notes": ["The longitudinal e is largest in size along (x, y, z) = (0.29, 0.87, 0.40), at −0.58 C/m². Of that, +0.01 comes from the electrons with the atoms held, and −0.59 from the atoms' shifts, to which the vibration at 191 cm⁻¹ (63% O and 37% Li, by kinetic energy) gives −0.41.", "A plate's most nearly longitudinal thickness vibration has a coupling k² of up to 2.5%, with the plate's normal along (x, y, z) = (0.29, 0.89, 0.34). Along it, the static permittivity with the cell held is 8.7, and the stiffness against stretching is 162 GPa. A shear thickness vibration's k² is up to 6.1%, with the normal along (x, y, z) = (0.75, 0.66, 0.06). Its motion is along (x, y, z) = (−0.61, 0.66, 0.43), with an e of 0.48 C/m² in size and a stiffness at zero field of 47.3 GPa. The static permittivity along that normal is 8.5.", "In a film that its substrate holds in the plane, the transverse coefficient e₃₁,f, which is the charge on its faces for a stretch in the plane, is up to 0.66 C/m² in size, with the film's normal along (x, y, z) = (0.30, 0.96, 0.00). With that normal, e₃₁,f is +0.66 C/m² for a stretch along (x, y, z) = (0.94, −0.29, 0.20), against +0.15 for one across that. Of the +0.66, −0.03 comes from the electrons with the atoms held, and +0.69 from the atoms' shifts, to which the vibration at 191 cm⁻¹ (63% O and 37% Li, by kinetic energy) gives +0.63. The harvesting figure e₃₁,f²/ε is up to 5.6 GPa, with the normal along (x, y, z) = (0.30, 0.95, −0.04), where the film's relative permittivity is 8.8.", "In size, the largest longitudinal d is 5.5 pC/N, along (x, y, z) = (0.31, 0.90, 0.32). The largest voltage coefficient g of a plate with electrodes on its faces, which is d over the free crystal's permittivity, both along its normal, is 67.0 mV m/N, along (x, y, z) = (0.31, 0.90, 0.29). The largest shear coefficient of any cut is 10.2 pC/N in size, with the field along (x, y, z) = (0.76, 0.65, 0.05), and the shear in a plane that contains the field. The hydrostatic coefficient, which is the polarisation that an equal pressure on all sides gives, is 2.4 pC/N in size. For a field along the polar axis, in whichever sense gives the larger result, the least of the three principal strain coefficients is 0.4 pC/N. That is no further from zero than its error of 0.8 pC/N, so its sign isn't settled.", "The remaining notes are on the crystal's structure and ground state.", "Another structure of this formula, one from the Materials Project in space group P1, lies 17 meV per atom below the crystal."]}, "run_times": {"this_property": ["r²SCAN DFPT Γ-point phonons, permittivity and Born charges with their ground state (14 atoms, 4×4×4 k-mesh, further k-points of its own for the field's response): 16 s on 16 vCPUs (AMD EPYC).", "r²SCAN single point with Berry-phase polarisation, 5 runs (14 atoms, 5×5×5 k-mesh): 10 to 21 s each on 4 vCPUs (AMD EPYC), summing to 84 s.", "Together these used 9.9 vCPU-minutes."]}}